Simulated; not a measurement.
{"formula": "MgCdTe2", "space_group": "Pmn2_1", "property": "Seebeck coefficient against doping and temperature", "of": {"carriers": "electrons"}, "method": {"name": "Boltzmann equation at a constant relaxation time, on HSE06's bands with spin–orbit coupling, as our own script fitted them to its levels and r²SCAN's", "program": "The DFT code and BoltzTraP2 26.3.1"}, "notes": ["BoltzTraP2 interpolated the bands from 123 k-points that symmetry leaves distinct, and misses further points near the edges by about 2 meV.", "Each mass is that of one parabolic band with as many electrons and the same conductivity or Seebeck coefficient.", "The values without an axis are for grains of all orientations side by side.", "While one sign of carrier conducts, the coefficient depends on how the relaxation time changes with energy, and not on its length. The second set of values has scattering in proportion to the density of states, which in doped crystals missed measurements by more, nearly always falling short, and sometimes had the wrong sign.", "Doping only moves the Fermi level in the static crystal's bands, which is crude at 10²¹ per cm³. Phonon drag and polarons are left out, and whether the crystal can be so doped or so heated isn't calculated.", "The remaining notes are on the crystal's structure and ground state.", "The gap in r²SCAN+rVV10 is typically 20 to 30% too narrow, by our tests.", "With spin–orbit coupling a gap in r²SCAN+rVV10 is usually too narrow, so it needn't be nearer the real one than the gap without."], "caution": "Some of these results are doubtful; see the notes after them.", "structure": {"cell": {"a": 4.587, "b": 7.908, "c": 7.498}, "sites": [["Mg", "2a", 0, 0.0815, 0], ["Cd", "2a", 0, 0.4142, 0.4996], ["Te", "2a", 0, 0.0777, 0.372], ["Te", "2a", 0, 0.4134, 0.8768]], "relaxed_in": "r²SCAN+rVV10", "starting_structure": "a calculated one from the Alexandria database"}, "values": {"net_doping_per_cm3": [1e+18, 1e+19, 1e+20, 1e+21], "seebeck_coefficient_microvolt_per_K": {"300 K": [-258, -97, -25, null], "600 K": [-349, -166, -53, null], "900 K": [-406, -217, -88, null]}, "seebeck_coefficient_with_scattering_by_density_of_states_microvolt_per_K": {"300 K": [-208, -62, -3, null], "600 K": [-293, -116, -6, null], "900 K": [-344, -157, -15, null]}, "seebeck_coefficient_by_axis_microvolt_per_K": {"a": {"300 K": [-259, -98, -28, null], "600 K": [-350, -168, -60, null], "900 K": [-410, -222, -100, null]}, "b": {"300 K": [-259, -97, -26, null], "600 K": [-349, -166, -57, null], "900 K": [-408, -219, -95, null]}, "c": {"300 K": [-258, -96, -21, null], "600 K": [-346, -163, -41, null], "900 K": [-400, -210, -63, null]}}, "conductivity_over_relaxation_time_1e18_per_ohm_m_s": {"300 K": [0.17, 1.6, 11, null], "600 K": [0.16, 1.5, 11, null], "900 K": [0.15, 1.4, 11, null]}, "conductivity_over_relaxation_time_by_axis_1e18_per_ohm_m_s": {"a": {"300 K": [0.18, 1.7, 13, null], "600 K": [0.17, 1.6, 13, null], "900 K": [0.16, 1.5, 12, null]}, "b": {"300 K": [0.16, 1.5, 11, null], "600 K": [0.15, 1.4, 11, null], "900 K": [0.14, 1.3, 10, null]}, "c": {"300 K": [0.17, 1.6, 11, null], "600 K": [0.16, 1.5, 10, null], "900 K": [0.14, 1.4, 9.2, null]}}, "fermi_level_above_the_conduction_band_bottom_eV": {"300 K": [-0.01, 0.1, 0.4, null], "600 K": [-0.08, 0.07, 0.39, null], "900 K": [-0.17, 0.03, 0.36, null]}, "conductivity_mass_in_electron_masses": {"300 K": [0.17, 0.18, 0.25, null], "600 K": [0.18, 0.19, 0.25, null], "900 K": [0.19, 0.2, 0.27, null]}, "seebeck_mass_in_electron_masses": {"300 K": [0.16, 0.16, 0.18, null], "600 K": [0.16, 0.16, 0.19, null], "900 K": [0.17, 0.17, 0.22, null]}, "highest_power_factor_over_relaxation_time_1e10_W_per_m_K2_s": {"300 K": 1.6, "600 K": 4.3, "900 K": 11}, "doping_at_that_power_factor_per_cm3": {"300 K": 5e+18, "600 K": 2e+19, "900 K": 2e+20}, "seebeck_coefficient_at_that_power_factor_microvolt_per_K": {"300 K": -133, "600 K": -138, "900 K": -81}, "with_a_coefficient_of_at_least_100_microvolt_per_K": {"highest_power_factor_over_relaxation_time_1e10_W_per_m_K2_s": {"900 K": 7.8}, "doping_at_that_power_factor_per_cm3": {"900 K": 4e+19}, "seebeck_coefficient_at_that_power_factor_microvolt_per_K": {"900 K": -123}}, "gap_of_these_bands_eV": 2.11}, "ground_state": {"method": "r²SCAN+rVV10", "program": "dft", "energy_above_hull_meV_per_atom": 3, "magnetic_order": "none"}, "notes_on_the_results": {"notes": ["The bands are r²SCAN's, corrected by a fit to HSE06's own levels at 39 k-points. Near the edges the fit misses a point that is left out of it by about 1 meV, on average.", "The bands have a gap of 2.11 eV, against a gap of 1.83 eV in r²SCAN with spin–orbit coupling.", "Within 0.3 eV of their bottom, the conduction bands have minima at Γ (one valley).", "A null Seebeck coefficient at one doping is where the Fermi level would lie over 0.5 eV beyond the gap, which wasn't calculated.", "The highest power factor is sought among the dopings of 10¹⁷ to 10²¹ per cm³ that give the coefficient the carriers' own sign, and leave the Fermi level within 0.5 eV of the gap. At 900 K it is still rising at one of those limits. At 900 K its coefficient is under 100 μV/K in size, so the carriers' own conduction of heat would leave a poor thermoelectric."], "on_the_method": {"known_error": "In our only tests with gaps over 1 eV in r²SCAN, on three oxides and TiCoSb, whose gaps reach 2.2 eV, it fell short of all 14 measured coefficients, typically by a third."}}, "run_times": {"this_property": ["r²SCAN single point, 2 runs (8 atoms): 7 s (45 k-points) and 14 s (144 k-points) on 4 vCPUs (AMD EPYC).", "r²SCAN single point with band energies, 2 runs (8 atoms, 45 k-points): 6 s (bands at 4 k-points) and 11 s (bands at 48 k-points) on 4 vCPUs (AMD EPYC).", "r²SCAN+SOC single point with band energies, 6 runs (8 atoms, 45 k-points): from 14 s (bands at 9 k-points) to 27 s (bands at 34 k-points) on 16 vCPUs (AMD EPYC), summing to 2.0 min.", "Gaussian-process model of a hybrid's correction to the bands, 3 runs: 2 to 3 s each on 4 vCPUs (AMD EPYC), summing to 7 s.", "HSE06+SOC single point with band energies, 2 runs (8 atoms, 16 k-points, light settings): 5.3 min (bands at 18 k-points) and 9.5 min (bands at 12 k-points) on 16 vCPUs (AMD EPYC).", "BoltzTraP2, band interpolation and Boltzmann transport (8 atoms, 14 bands, 123 irreducible k-points): 12 s on 4 vCPUs (AMD EPYC).", "BoltzTraP2, band interpolation and search for valleys (8 atoms, 14 bands, 123 irreducible k-points): 8 s on 4 vCPUs (AMD EPYC).", "Together these used 4.6 vCPU-hours."]}}